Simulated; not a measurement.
{"formula": "ZnSiP2", "space_group": "I-42d", "property": "vacancy", "of": {"defect": "Zn vacancy", "charge": 0}, "method": {"name": "r²SCAN supercell, relaxed in a fixed cell", "program": "dft", "known_error": "In 25 pure metals the vacancy's energy was 0.3 eV from the measured one on average and up to 1.1 eV off, and five vacancies other than O's in compounds with a gap were 0.2 to 1.1 eV too low; no alloy or metallic compound was checked, and of magnetic compounds only two oxides, whose O vacancies were 0.3 and 0.9 eV too high."}, "notes": ["It is in a supercell of 64 atoms that repeats every 10.8 Å.", "In the compound the chemical potential of Zn is at most its element's, and wherever it is lower, the vacancy costs less by as much.", "This functional tends to spread holes that may really be localised, with a distortion and a deep level, and no starting structure was made to localise a single one.", "Only the neutral defect was calculated, though in a crystal with a gap a charged one may cost less.", "The remaining notes are on the crystal's structure and ground state.", "The gap in r²SCAN is typically 20 to 30% too narrow, by our tests."], "caution": "Some of these results are doubtful; see the notes after them.", "structure": {"cell": {"a": 5.378, "c": 10.466}, "sites": [["Zn", "4a", 0, 0, 0], ["Si", "4b", 0, 0, 0.5], ["P", "8d", 0.2668, 0.25, 0.125]], "relaxed_in": "r²SCAN", "starting_structure": "a calculated one from the Open Quantum Materials Database"}, "values": {"formation_energy_with_its_atom_put_in_its_element_eV": 3.59, "the_same_with_no_atom_moved_eV": 3.74, "element_as": "hcp Zn (space group P6_3/mmc)", "change_of_net_moment_muB": null}, "ground_state": {"method": "r²SCAN", "program": "dft", "energy_above_hull_meV_per_atom": 0, "magnetic_order": "none"}, "notes_on_the_results": {"notes": ["Relaxing moves the nearest atoms: 4 P by 0.12 Å inwards.", "It has a moment of 1.76 μB. This cell's electrons don't divide between the spins in whole numbers, as a lone defect's would, so its moment is unsure. The crystal's gap in r²SCAN is 1.55 eV, and the vacancy leaves 2.0 holes in the valence band or near it. Electrons or holes crowd the band of so small a cell, and an estimate of that, 0.03 eV, has been taken off the energy.", "A learned potential (PET-OMat) gave DFT its first guess, and found no other low minimum by pushing the atoms around this vacancy. Two further starting structures for DFT had a new bond between two of the vacancy's anions. Those gave no clearly lower form."]}, "run_times": {"this_property": ["The learned potential PET-OMat, relaxations of a supercell with a vacancy (63 atoms, 1 defect position): 20 s on 16 vCPUs (Intel Xeon).", "r²SCAN relaxation in a fixed cell, 7 runs (9 k-points): from 19 s (63 atoms, 4 steps) to 68 s (63 atoms, spin-polarised, 4 steps) on 16 vCPUs (AMD EPYC), summing to 4.8 min.", "r²SCAN single point, 14 runs (63 atoms, spin-polarised): from 17 s to 66 s (both of those: 9 k-points) on 16 vCPUs (AMD EPYC), summing to 9.5 min.", "r²SCAN single point, 2 runs (8 atoms): 5 s (72 k-points) and 6 s (128 k-points) on 4 vCPUs (AMD EPYC).", "Together these used 3.9 vCPU-hours.", "Its runs, timed or not, include those on the perfect crystal, but not any shared ones behind its element's energy."]}}